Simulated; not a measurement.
{"material": "amorphous Hf₀.₈Ti₀.₂O₂ on 4H-SiC", "family": "amorphous insulators on GaN and silicon carbide", "design": {"channel": "4H-SiC", "host": "Hf", "guest": "Ti", "share": 0.2, "nitrogen": 0}, "what": "one periodic stack of amorphous Hf₀.₈Ti₀.₂O₂ and 4H-SiC(0001), with two interfaces", "formula": "Hf24Ti6C120H24O72Si120", "method": "Quenched from the melt with the learned potential PET-MAD, and partly relaxed in r²SCAN with the channel's inner planes held. The barriers use this stack's line-up, HSE06 edges for the channel, and dielectric-dependent PBE0 edges for the vibrating glass. The channel is two mirrored halves, whose backs are capped with hydrogen and face each other across a gap.", "check_against_measurements": {"summary": "Barriers for holes were compared with 18 photoemission values from three groups, mostly of simple oxides on GaN. A change of insulator within one group's values was 0.63 eV off, against 1.03 eV for predicting no change, but among the metal oxides alone it was hardly better than predicting no change. Barriers for electrons failed the same check (1.6 eV off, no better than no change), and oxynitrides, the interface's own dipole and the other properties are unchecked.", "properties": {"barrier for holes": {"bar": "missed, with an error in a change of 0.63 eV, where 0.5 was allowed and predicting no change gives 1.03", "least_change_taken_as_resolved": "0.65 eV"}}, "failed": {"barrier for electrons": "an error in a change of 1.63 eV, against a bar of 0.50 and 1.60 for predicting no change"}}, "known_limit": "Against 12 measured cases on GaN and SiC, ten of this method's conduction edges were within about 0.8 eV, as often high as low. MgO's was about 3 eV too low, and that of an oxide of Al and Ti 1.5 eV too high. So a change in the barrier for electrons between insulators was no better than predicting none.", "caveats": ["By our own rule, a cell is partly crystallised if its cations' strongest Bragg peak is over half a perfect crystal's. Glassy ones have 0.15 to 0.4 of it, and some lie between.", "The hybrid's gaps of these glasses can miss those of real films by about 2 eV either way. Silica's is 9.9 eV against a measured 8.9 (Afanas'ev and Stesmans, 2000), and MgO's barriers on GaN are 2.3 eV for holes and 0.1 for electrons, against a measured 1.2 and 2.8 (Supardan and colleagues, 2019)."], "against_photoemission": "This very pair wasn't compared. In the check's HfO₂ on 4H-SiC, the insulator's conduction edge over the channel's valence edge is 0.23 eV above one group's measured value, and the barrier for holes is 0.57 eV above one group's measured value. This design may miss by another amount.", "quench_ps": 13.8, "partly_crystallised": false, "strongest_bragg_peak_of_the_cations": 0.236, "barriers_ev": {"electrons": 0.142, "holes": 2.313}, "r2scan_gap_at_one_k_point_ev": 1.787, "largest_force_left_ev_angstrom": 0.075, "structure_from_learned_potential": {"lattice_angstrom": [[9.228, 5.328, 0.0], [-9.228, 5.328, 0.0], [0.0, 0.0, 43.14]], "sites_fractional": [["Si", 0.0088, 0.509, 0.6369], ["Si", 0.1672, 0.8367, 0.6351], ["Si", 0.0019, 0.0039, 0.6347], ["Si", 0.1667, 0.3361, 0.6354], ["Si", 0.3387, 0.6764, 0.6361], ["Si", 0.3359, 0.1705, 0.6352], ["Si", 0.4974, 0.501, 0.6367], ["Si", 0.6679, 0.8353, 0.6362], ["Si", 0.5075, 0.004, 0.6366], ["Si", 0.6656, 0.3397, 0.634], ["Si", 0.8361, 0.674, 0.635], ["Si", 0.8351, 0.1772, 0.6356], ["C", 0.1708, 0.6725, 0.6207], ["C", 0.338, 0.0029, 0.622], ["C", 0.169, 0.1703, 0.6205], ["C", 0.3337, 0.5054, 0.6218], ["C", 0.505, 0.8386, 0.6209], ["C", 0.499, 0.3374, 0.6201], ["C", 0.6656, 0.6682, 0.6213], ["C", 0.8337, 0.0057, 0.6221], ["C", 0.6676, 0.1717, 0.6205], ["C", 0.8383, 0.5057, 0.622], ["C", 0.0027, 0.838, 0.6197], ["C", 0.0019, 0.3395, 0.6207], ["Si", 0.1671, 0.6673, 0.5771], ["Si", 0.3344, 0.0004, 0.5775], ["Si", 0.1671, 0.1673, 0.577], ["Si", 0.3334, 0.5011, 0.5776], ["Si", 0.5008, 0.8342, 0.5772], ["Si", 0.4994, 0.3341, 0.5768], ["Si", 0.6659, 0.6667, 0.5774], ["Si", 0.833, 0.001, 0.5775], ["Si", 0.6665, 0.167, 0.5769], ["Si", 0.8347, 0.5011, 0.5775], ["Si", 0.0006, 0.834, 0.5767], ["Si", 0.0002, 0.3345, 0.5771], ["C", 0.1667, 0.5, 0.5624], ["C", 0.3333, 0.8333, 0.5624], ["C", 0.1667, 1.0, 0.5624], ["C", 0.3333, 0.3333, 0.5624], ["C", 0.5, 0.6667, 0.5624], ["C", 0.5, 0.1667, 0.5624], ["C", 0.6667, 0.5, 0.5624], ["C", 0.8333, 0.8333, 0.5624], ["C", 0.6667, 1.0, 0.5624], ["C", 0.8333, 0.3333, 0.5624], ["C", 0.0, 0.6667, 0.5624], ["C", 0.0, 0.1667, 0.5624], ["Si", 0.1667, 0.5, 0.5185], ["Si", 0.3333, 0.8333, 0.5185], ["Si", 0.1667, 1.0, 0.5185], ["Si", 0.3333, 0.3333, 0.5185], ["Si", 0.5, 0.6667, 0.5185], ["Si", 0.5, 0.1667, 0.5185], ["Si", 0.6667, 0.5, 0.5185], ["Si", 0.8333, 0.8333, 0.5185], ["Si", 0.6667, 1.0, 0.5185], ["Si", 0.8333, 0.3333, 0.5185], ["Si", 0.0, 0.6667, 0.5185], ["Si", 0.0, 0.1667, 0.5185], ["C", 0.1667, 0.6667, 0.5039], ["C", 0.3333, 0.0, 0.5039], ["C", 0.1667, 0.1667, 0.5039], ["C", 0.3333, 0.5, 0.5039], ["C", 0.5, 0.8333, 0.5039], ["C", 0.5, 0.3333, 0.5039], ["C", 0.6667, 0.6667, 0.5039], ["C", 0.8333, 0.0, 0.5039], ["C", 0.6667, 0.1667, 0.5039], ["C", 0.8333, 0.5, 0.5039], ["C", 0.0, 0.8333, 0.5039], ["C", 0.0, 0.3333, 0.5039], ["Si", 0.1667, 0.6667, 0.4601], ["Si", 0.3333, 0.0, 0.4601], ["Si", 0.1667, 0.1667, 0.4601], ["Si", 0.3333, 0.5, 0.4601], ["Si", 0.5, 0.8333, 0.4601], ["Si", 0.5, 0.3333, 0.4601], ["Si", 0.6667, 0.6667, 0.4601], ["Si", 0.8333, 0.0, 0.4601], ["Si", 0.6667, 0.1667, 0.4601], ["Si", 0.8333, 0.5, 0.4601], ["Si", 0.0, 0.8333, 0.4601], ["Si", 0.0, 0.3333, 0.4601], ["C", 1.0, 0.5, 0.4457], ["C", 0.1667, 0.8333, 0.4457], ["C", 0.0, 0.0, 0.4457], ["C", 0.1667, 0.3333, 0.4457], ["C", 0.3333, 0.6667, 0.4457], ["C", 0.3333, 0.1667, 0.4457], ["C", 0.5, 0.5, 0.4457], ["C", 0.6667, 0.8333, 0.4457], ["C", 0.5, 1.0, 0.4457], ["C", 0.6667, 0.3333, 0.4457], ["C", 0.8333, 0.6667, 0.4457], ["C", 0.8333, 0.1667, 0.4457], ["Si", 1.0, 0.5, 0.4018], ["Si", 0.1667, 0.8333, 0.4018], ["Si", 0.0, 0.0, 0.4018], ["Si", 0.1667, 0.3333, 0.4018], ["Si", 0.3333, 0.6667, 0.4018], ["Si", 0.3333, 0.1667, 0.4018], ["Si", 0.5, 0.5, 0.4018], ["Si", 0.6667, 0.8333, 0.4018], ["Si", 0.5, 1.0, 0.4018], ["Si", 0.6667, 0.3333, 0.4018], ["Si", 0.8333, 0.6667, 0.4018], ["Si", 0.8333, 0.1667, 0.4018], ["C", 0.1667, 0.6667, 0.3872], ["C", 0.3333, 0.0, 0.3872], ["C", 0.1667, 0.1667, 0.3872], ["C", 0.3333, 0.5, 0.3872], ["C", 0.5, 0.8333, 0.3872], ["C", 0.5, 0.3333, 0.3872], ["C", 0.6667, 0.6667, 0.3872], ["C", 0.8333, 0.0, 0.3872], ["C", 0.6667, 0.1667, 0.3872], ["C", 0.8333, 0.5, 0.3872], ["C", 0.0, 0.8333, 0.3872], ["C", 0.0, 0.3333, 0.3872], ["H", 0.1667, 0.6667, 0.3624], ["H", 0.3333, 0.0, 0.3624], ["H", 0.1667, 0.1667, 0.3624], ["H", 0.3333, 0.5, 0.3624], ["H", 0.5, 0.8333, 0.3624], ["H", 0.5, 0.3333, 0.3624], ["H", 0.6667, 0.6667, 0.3624], ["H", 0.8333, 0.0, 0.3624], ["H", 0.6667, 0.1667, 0.3624], ["H", 0.8333, 0.5, 0.3624], ["H", 0.0, 0.8333, 0.3624], ["H", 0.0, 0.3333, 0.3624], ["Si", 0.9992, 0.5008, 0.0004], ["Si", 0.1654, 0.8343, 1.0], ["Si", 0.0011, 0.0012, 0.9995], ["Si", 0.1599, 0.3288, 0.999], ["Si", 0.3303, 0.6625, 0.0017], ["Si", 0.3316, 0.1648, 0.9997], ["Si", 0.4981, 0.5006, 0.0005], ["Si", 0.6679, 0.8349, 0.0014], ["Si", 0.4942, 0.9926, 0.9973], ["Si", 0.6631, 0.3341, 0.9973], ["Si", 0.8303, 0.666, 0.9995], ["Si", 0.8294, 0.1672, 0.9997], ["C", 0.1657, 0.6681, 0.0149], ["C", 0.3327, 0.9983, 0.0139], ["C", 0.1658, 0.1656, 0.0146], ["C", 0.3293, 0.4954, 0.0143], ["C", 0.4989, 0.8318, 0.0145], ["C", 0.4983, 0.3332, 0.0134], ["C", 0.6659, 0.6663, 0.0149], ["C", 0.8347, 0.0022, 0.0144], ["C", 0.66, 0.1646, 0.0121], ["C", 0.8297, 0.4989, 0.0136], ["C", 0.9975, 0.8327, 0.0138], ["C", 0.9965, 0.3333, 0.0146], ["Si", 0.1665, 0.6671, 0.0585], ["Si", 0.3335, 0.9996, 0.058], ["Si", 0.1664, 0.1665, 0.0582], ["Si", 0.3324, 0.4986, 0.0583], ["Si", 0.4999, 0.8336, 0.0584], ["Si", 0.4999, 0.3333, 0.0579], ["Si", 0.6668, 0.6665, 0.0586], ["Si", 0.8342, 0.0007, 0.0583], ["Si", 0.665, 0.1664, 0.0573], ["Si", 0.8322, 0.4994, 0.0579], ["Si", 0.9995, 0.8333, 0.0582], ["Si", 0.9994, 0.3333, 0.0582], ["C", 0.1667, 0.5, 0.0728], ["C", 0.3333, 0.8333, 0.0728], ["C", 0.1667, 1.0, 0.0728], ["C", 0.3333, 0.3333, 0.0728], ["C", 0.5, 0.6667, 0.0728], ["C", 0.5, 0.1667, 0.0728], ["C", 0.6667, 0.5, 0.0728], ["C", 0.8333, 0.8333, 0.0728], ["C", 0.6667, 1.0, 0.0728], ["C", 0.8333, 0.3333, 0.0728], ["C", 0.0, 0.6667, 0.0728], ["C", 0.0, 0.1667, 0.0728], ["Si", 0.1667, 0.5, 0.1167], ["Si", 0.3333, 0.8333, 0.1167], ["Si", 0.1667, 1.0, 0.1167], ["Si", 0.3333, 0.3333, 0.1167], ["Si", 0.5, 0.6667, 0.1167], ["Si", 0.5, 0.1667, 0.1167], ["Si", 0.6667, 0.5, 0.1167], ["Si", 0.8333, 0.8333, 0.1167], ["Si", 0.6667, 1.0, 0.1167], ["Si", 0.8333, 0.3333, 0.1167], ["Si", 0.0, 0.6667, 0.1167], ["Si", 0.0, 0.1667, 0.1167], ["C", 0.1667, 0.6667, 0.1313], ["C", 0.3333, 0.0, 0.1313], ["C", 0.1667, 0.1667, 0.1313], ["C", 0.3333, 0.5, 0.1313], ["C", 0.5, 0.8333, 0.1313], ["C", 0.5, 0.3333, 0.1313], ["C", 0.6667, 0.6667, 0.1313], ["C", 0.8333, 0.0, 0.1313], ["C", 0.6667, 0.1667, 0.1313], ["C", 0.8333, 0.5, 0.1313], ["C", 0.0, 0.8333, 0.1313], ["C", 0.0, 0.3333, 0.1313], ["Si", 0.1667, 0.6667, 0.1751], ["Si", 0.3333, 0.0, 0.1751], ["Si", 0.1667, 0.1667, 0.1751], ["Si", 0.3333, 0.5, 0.1751], ["Si", 0.5, 0.8333, 0.1751], ["Si", 0.5, 0.3333, 0.1751], ["Si", 0.6667, 0.6667, 0.1751], ["Si", 0.8333, 0.0, 0.1751], ["Si", 0.6667, 0.1667, 0.1751], ["Si", 0.8333, 0.5, 0.1751], ["Si", 0.0, 0.8333, 0.1751], ["Si", 0.0, 0.3333, 0.1751], ["C", 1.0, 0.5, 0.1896], ["C", 0.1667, 0.8333, 0.1896], ["C", 0.0, 0.0, 0.1896], ["C", 0.1667, 0.3333, 0.1896], ["C", 0.3333, 0.6667, 0.1896], ["C", 0.3333, 0.1667, 0.1896], ["C", 0.5, 0.5, 0.1896], ["C", 0.6667, 0.8333, 0.1896], ["C", 0.5, 1.0, 0.1896], ["C", 0.6667, 0.3333, 0.1896], ["C", 0.8333, 0.6667, 0.1896], ["C", 0.8333, 0.1667, 0.1896], ["Si", 1.0, 0.5, 0.2335], ["Si", 0.1667, 0.8333, 0.2335], ["Si", 0.0, 0.0, 0.2335], ["Si", 0.1667, 0.3333, 0.2335], ["Si", 0.3333, 0.6667, 0.2335], ["Si", 0.3333, 0.1667, 0.2335], ["Si", 0.5, 0.5, 0.2335], ["Si", 0.6667, 0.8333, 0.2335], ["Si", 0.5, 1.0, 0.2335], ["Si", 0.6667, 0.3333, 0.2335], ["Si", 0.8333, 0.6667, 0.2335], ["Si", 0.8333, 0.1667, 0.2335], ["C", 0.1667, 0.6667, 0.2481], ["C", 0.3333, 0.0, 0.2481], ["C", 0.1667, 0.1667, 0.2481], ["C", 0.3333, 0.5, 0.2481], ["C", 0.5, 0.8333, 0.2481], ["C", 0.5, 0.3333, 0.2481], ["C", 0.6667, 0.6667, 0.2481], ["C", 0.8333, 0.0, 0.2481], ["C", 0.6667, 0.1667, 0.2481], ["C", 0.8333, 0.5, 0.2481], ["C", 0.0, 0.8333, 0.2481], ["C", 0.0, 0.3333, 0.2481], ["H", 0.1667, 0.6667, 0.2729], ["H", 0.3333, 0.0, 0.2729], ["H", 0.1667, 0.1667, 0.2729], ["H", 0.3333, 0.5, 0.2729], ["H", 0.5, 0.8333, 0.2729], ["H", 0.5, 0.3333, 0.2729], ["H", 0.6667, 0.6667, 0.2729], ["H", 0.8333, 0.0, 0.2729], ["H", 0.6667, 0.1667, 0.2729], ["H", 0.8333, 0.5, 0.2729], ["H", 0.0, 0.8333, 0.2729], ["H", 0.0, 0.3333, 0.2729], ["Hf", 0.1413, 0.7398, 0.8036], ["O", 0.8397, 0.6947, 0.672], ["O", 0.0558, 0.1322, 0.8471], ["Ti", 0.6987, 0.1852, 0.8155], ["O", 0.3535, 0.491, 0.8701], ["O", 0.4043, 0.7459, 0.732], ["Ti", 0.6359, 0.6745, 0.9395], ["Hf", 0.1508, 0.0056, 0.7031], ["O", 0.1434, 0.5559, 0.7888], ["Hf", 0.2064, 0.7111, 0.7067], ["O", 0.5205, 0.7176, 0.9123], ["O", 0.4742, 0.3167, 0.9013], ["O", 0.514, 0.5203, 0.962], ["O", 0.3407, 0.8798, 0.7862], ["O", 0.6563, 0.002, 0.7959], ["O", 0.5252, 0.0645, 0.8401], ["O", 0.3134, 0.1457, 0.7772], ["O", 0.061, 0.4003, 0.8466], ["O", 0.9367, 0.1795, 0.7317], ["O", 0.6971, 0.4869, 0.7836], ["Hf", 0.9731, 0.1605, 0.9346], ["O", 0.7045, 0.8726, 0.7315], ["O", 0.6496, 0.3365, 0.6714], ["O", 0.325, 0.6531, 0.9638], ["O", 0.7984, 0.7644, 0.8475], ["Hf", 0.4859, 0.3532, 0.7942], ["Ti", 0.8028, 0.7849, 0.7047], ["Hf", 0.8314, 0.9756, 0.8581], ["O", 0.0002, 0.645, 0.8451], ["Hf", 0.3911, 0.787, 0.931], ["O", 0.2828, 0.9338, 0.7245], ["Ti", 0.0612, 0.3728, 0.8051], ["O", 0.6587, 0.3459, 0.9588], ["O", 0.9663, 0.8807, 0.7266], ["Hf", 0.4772, 0.8536, 0.821], ["O", 0.9589, 0.0196, 0.7893], ["Hf", 0.5638, 0.6281, 0.8681], ["O", 0.1578, 0.1748, 0.9082], ["Hf", 0.1847, 0.0265, 0.9308], ["O", 0.5778, 0.5033, 0.8329], ["O", 0.9432, 0.6893, 0.7884], ["Hf", 0.8458, 0.5554, 0.7474], ["O", 0.3523, 0.7075, 0.6736], ["Hf", 0.1524, 0.8127, 0.8711], ["O", 0.5371, 0.0099, 0.6752], ["Hf", 0.8706, 0.3513, 0.8739], ["Hf", 0.821, 0.0429, 0.7632], ["O", 0.3076, 0.0109, 0.8922], ["O", 0.2087, 0.3437, 0.7944], ["O", 0.0106, 0.3151, 0.9015], ["O", 0.3323, 0.1675, 0.6733], ["Hf", 0.1538, 0.0952, 0.8093], ["Hf", 0.4601, 0.1758, 0.8683], ["O", 0.6616, 0.2492, 0.8921], ["Hf", 0.4147, 0.3373, 0.709], ["O", 0.1489, 0.9213, 0.8285], ["O", 0.1564, 0.8384, 0.9612], ["Hf", 0.4266, 0.0535, 0.7575], ["Ti", 0.6508, 0.3908, 0.918], ["O", 0.8273, 0.6682, 0.96], ["O", 0.0388, 0.5235, 0.6751], ["O", 0.5195, 0.2418, 0.7271], ["O", 0.8541, 0.9998, 0.9012], ["O", 0.7997, 0.1512, 0.8511], ["O", 0.7702, 0.3791, 0.8353], ["O", 0.8346, 0.2067, 0.6738], ["O", 0.0132, 0.0092, 0.9604], ["O", 0.4475, 0.6822, 0.7969], ["O", 0.1829, 0.5043, 0.7273], ["O", 0.6705, 0.5889, 0.9042], ["O", 0.8781, 0.2491, 0.79], ["O", 0.3254, 0.1502, 0.962], ["O", 0.1992, 0.7151, 0.908], ["O", 0.8376, 0.3782, 0.7255], ["O", 0.4806, 0.4829, 0.6744], ["O", 0.6751, 0.8322, 0.9634], ["O", 0.434, 0.4441, 0.7542], ["Hf", 0.1678, 0.3141, 0.8743], ["O", 0.0522, 0.6658, 0.7363], ["O", 0.5743, 0.2154, 0.7892], ["Hf", 0.3295, 0.5554, 0.7632], ["O", 0.2811, 0.7697, 0.8424], ["O", 0.6653, 0.8292, 0.675], ["O", 0.1517, 0.3279, 0.6729], ["Hf", 0.8021, 0.5954, 0.8248], ["Hf", 0.9947, 0.6587, 0.9345], ["O", 0.3608, 0.2315, 0.8349], ["O", 0.7241, 0.613, 0.7251], ["O", 0.474, 0.9591, 0.9592], ["Hf", 0.0222, 0.3458, 0.7035], ["O", 0.1362, 0.3092, 0.9621], ["O", 0.0042, 0.5202, 0.963], ["O", 0.1628, 0.8348, 0.6734], ["O", 0.8647, 0.4995, 0.9044], ["O", 0.2207, 0.1962, 0.7222], ["Hf", 0.6736, 0.2163, 0.7025], ["O", 0.0023, 0.9966, 0.6722], ["Ti", 0.5554, 0.8702, 0.7074], ["O", 0.5997, 0.8307, 0.8544], ["O", 0.5989, 0.0411, 0.7333], ["O", 0.8274, 0.1608, 0.962], ["O", 0.0341, 0.8349, 0.906]]}, "structure_after_r2scan": {"lattice_angstrom": [[9.228, 5.328, 0.0], [-9.228, 5.328, 0.0], [0.0, 0.0, 43.14]], "sites_fractional": [["Si", 0.008, 0.5064, 0.6367], ["Si", 0.1658, 0.8341, 0.6349], ["Si", 0.0018, 0.0022, 0.6346], ["Si", 0.1664, 0.334, 0.6353], ["Si", 0.3388, 0.6751, 0.636], ["Si", 0.335, 0.1679, 0.6351], ["Si", 0.4965, 0.4985, 0.6369], ["Si", 0.6678, 0.8331, 0.6356], ["Si", 0.5069, 0.0021, 0.636], ["Si", 0.6646, 0.3376, 0.6343], ["Si", 0.8352, 0.6717, 0.6349], ["Si", 0.8347, 0.175, 0.6355], ["C", 0.1702, 0.6706, 0.6209], ["C", 0.3368, 0.0007, 0.622], ["C", 0.1688, 0.1688, 0.6205], ["C", 0.3334, 0.5039, 0.622], ["C", 0.5047, 0.8369, 0.6206], ["C", 0.4986, 0.3354, 0.6203], ["C", 0.665, 0.6658, 0.6213], ["C", 0.8337, 0.0042, 0.6222], ["C", 0.6675, 0.1706, 0.6207], ["C", 0.8373, 0.5035, 0.6222], ["C", 0.0016, 0.836, 0.6198], ["C", 0.0017, 0.3375, 0.6209], ["Si", 0.1671, 0.6669, 0.5771], ["Si", 0.3342, 1.0, 0.5774], ["Si", 0.1672, 0.167, 0.5769], ["Si", 0.3334, 0.5008, 0.5776], ["Si", 0.5008, 0.8338, 0.577], ["Si", 0.4993, 0.3337, 0.5769], ["Si", 0.6656, 0.666, 0.5773], ["Si", 0.8331, 0.0008, 0.5774], ["Si", 0.6665, 0.1669, 0.5769], ["Si", 0.8345, 0.5006, 0.5775], ["Si", 0.0004, 0.8336, 0.5766], ["Si", 0.0001, 0.3342, 0.5771], ["C", 0.1667, 0.5, 0.5624], ["C", 0.3333, 0.8333, 0.5624], ["C", 0.1667, 1.0, 0.5624], ["C", 0.3333, 0.3333, 0.5624], ["C", 0.5, 0.6667, 0.5624], ["C", 0.5, 0.1667, 0.5624], ["C", 0.6667, 0.5, 0.5624], ["C", 0.8333, 0.8333, 0.5624], ["C", 0.6667, 1.0, 0.5624], ["C", 0.8333, 0.3333, 0.5624], ["C", 0.0, 0.6667, 0.5624], ["C", 0.0, 0.1667, 0.5624], ["Si", 0.1667, 0.5, 0.5185], ["Si", 0.3333, 0.8333, 0.5185], ["Si", 0.1667, 1.0, 0.5185], ["Si", 0.3333, 0.3333, 0.5185], ["Si", 0.5, 0.6667, 0.5185], ["Si", 0.5, 0.1667, 0.5185], ["Si", 0.6667, 0.5, 0.5185], ["Si", 0.8333, 0.8333, 0.5185], ["Si", 0.6667, 1.0, 0.5185], ["Si", 0.8333, 0.3333, 0.5185], ["Si", 0.0, 0.6667, 0.5185], ["Si", 0.0, 0.1667, 0.5185], ["C", 0.1667, 0.6667, 0.5039], ["C", 0.3333, 0.0, 0.5039], ["C", 0.1667, 0.1667, 0.5039], ["C", 0.3333, 0.5, 0.5039], ["C", 0.5, 0.8333, 0.5039], ["C", 0.5, 0.3333, 0.5039], ["C", 0.6667, 0.6667, 0.5039], ["C", 0.8333, 0.0, 0.5039], ["C", 0.6667, 0.1667, 0.5039], ["C", 0.8333, 0.5, 0.5039], ["C", 0.0, 0.8333, 0.5039], ["C", 0.0, 0.3333, 0.5039], ["Si", 0.1667, 0.6667, 0.4601], ["Si", 0.3333, 0.0, 0.4601], ["Si", 0.1667, 0.1667, 0.4601], ["Si", 0.3333, 0.5, 0.4601], ["Si", 0.5, 0.8333, 0.4601], ["Si", 0.5, 0.3333, 0.4601], ["Si", 0.6667, 0.6667, 0.4601], ["Si", 0.8333, 0.0, 0.4601], ["Si", 0.6667, 0.1667, 0.4601], ["Si", 0.8333, 0.5, 0.4601], ["Si", 0.0, 0.8333, 0.4601], ["Si", 0.0, 0.3333, 0.4601], ["C", 1.0, 0.5, 0.4457], ["C", 0.1667, 0.8333, 0.4457], ["C", 0.0, 0.0, 0.4457], ["C", 0.1667, 0.3333, 0.4457], ["C", 0.3333, 0.6667, 0.4457], ["C", 0.3333, 0.1667, 0.4457], ["C", 0.5, 0.5, 0.4457], ["C", 0.6667, 0.8333, 0.4457], ["C", 0.5, 1.0, 0.4457], ["C", 0.6667, 0.3333, 0.4457], ["C", 0.8333, 0.6667, 0.4457], ["C", 0.8333, 0.1667, 0.4457], ["Si", 1.0, 0.5, 0.4018], ["Si", 0.1667, 0.8333, 0.4018], ["Si", 0.0, 0.0, 0.4018], ["Si", 0.1667, 0.3333, 0.4018], ["Si", 0.3333, 0.6667, 0.4018], ["Si", 0.3333, 0.1667, 0.4018], ["Si", 0.5, 0.5, 0.4018], ["Si", 0.6667, 0.8333, 0.4018], ["Si", 0.5, 1.0, 0.4018], ["Si", 0.6667, 0.3333, 0.4018], ["Si", 0.8333, 0.6667, 0.4018], ["Si", 0.8333, 0.1667, 0.4018], ["C", 0.1667, 0.6667, 0.3872], ["C", 0.3333, 0.0, 0.3872], ["C", 0.1667, 0.1667, 0.3872], ["C", 0.3333, 0.5, 0.3872], ["C", 0.5, 0.8333, 0.3872], ["C", 0.5, 0.3333, 0.3872], ["C", 0.6667, 0.6667, 0.3872], ["C", 0.8333, 0.0, 0.3872], ["C", 0.6667, 0.1667, 0.3872], ["C", 0.8333, 0.5, 0.3872], ["C", 0.0, 0.8333, 0.3872], ["C", 0.0, 0.3333, 0.3872], ["H", 0.1667, 0.6667, 0.3624], ["H", 0.3333, 0.0, 0.3624], ["H", 0.1667, 0.1667, 0.3624], ["H", 0.3333, 0.5, 0.3624], ["H", 0.5, 0.8333, 0.3624], ["H", 0.5, 0.3333, 0.3624], ["H", 0.6667, 0.6667, 0.3624], ["H", 0.8333, 0.0, 0.3624], ["H", 0.6667, 0.1667, 0.3624], ["H", 0.8333, 0.5, 0.3624], ["H", 0.0, 0.8333, 0.3624], ["H", 0.0, 0.3333, 0.3624], ["Si", 0.9994, 0.4982, 0.0008], ["Si", 0.1653, 0.8318, 0.0002], ["Si", 0.0018, 0.9989, 0.9994], ["Si", 0.1603, 0.3267, 0.9991], ["Si", 0.3302, 0.6605, 0.0017], ["Si", 0.3317, 0.1623, 0.9997], ["Si", 0.4982, 0.4984, 0.0008], ["Si", 0.6673, 0.8314, 0.0012], ["Si", 0.4941, 0.9898, 0.9974], ["Si", 0.6639, 0.3312, 0.9977], ["Si", 0.8309, 0.6635, 0.9997], ["Si", 0.83, 0.1643, 0.9995], ["C", 0.166, 0.6659, 0.015], ["C", 0.3329, 0.9964, 0.014], ["C", 0.1663, 0.1638, 0.0145], ["C", 0.3295, 0.4937, 0.0143], ["C", 0.499, 0.8295, 0.0145], ["C", 0.4985, 0.3309, 0.0134], ["C", 0.6662, 0.6641, 0.0151], ["C", 0.8344, 0.9991, 0.0141], ["C", 0.6608, 0.162, 0.0121], ["C", 0.8301, 0.4967, 0.0139], ["C", 0.9977, 0.8306, 0.0139], ["C", 0.9967, 0.3308, 0.0146], ["Si", 0.1666, 0.6669, 0.0586], ["Si", 0.3335, 0.9991, 0.058], ["Si", 0.1665, 0.1661, 0.0581], ["Si", 0.3323, 0.4982, 0.0583], ["Si", 0.4998, 0.8332, 0.0583], ["Si", 0.4998, 0.3328, 0.0578], ["Si", 0.6669, 0.6661, 0.0586], ["Si", 0.8341, 0.0001, 0.0581], ["Si", 0.6651, 0.1657, 0.0573], ["Si", 0.8322, 0.499, 0.058], ["Si", 0.9994, 0.833, 0.0581], ["Si", 0.9993, 0.3327, 0.0582], ["C", 0.1667, 0.5, 0.0728], ["C", 0.3333, 0.8333, 0.0728], ["C", 0.1667, 1.0, 0.0728], ["C", 0.3333, 0.3333, 0.0728], ["C", 0.5, 0.6667, 0.0728], ["C", 0.5, 0.1667, 0.0728], ["C", 0.6667, 0.5, 0.0728], ["C", 0.8333, 0.8333, 0.0728], ["C", 0.6667, 1.0, 0.0728], ["C", 0.8333, 0.3333, 0.0728], ["C", 0.0, 0.6667, 0.0728], ["C", 0.0, 0.1667, 0.0728], ["Si", 0.1667, 0.5, 0.1167], ["Si", 0.3333, 0.8333, 0.1167], ["Si", 0.1667, 1.0, 0.1167], ["Si", 0.3333, 0.3333, 0.1167], ["Si", 0.5, 0.6667, 0.1167], ["Si", 0.5, 0.1667, 0.1167], ["Si", 0.6667, 0.5, 0.1167], ["Si", 0.8333, 0.8333, 0.1167], ["Si", 0.6667, 1.0, 0.1167], ["Si", 0.8333, 0.3333, 0.1167], ["Si", 0.0, 0.6667, 0.1167], ["Si", 0.0, 0.1667, 0.1167], ["C", 0.1667, 0.6667, 0.1313], ["C", 0.3333, 0.0, 0.1313], ["C", 0.1667, 0.1667, 0.1313], ["C", 0.3333, 0.5, 0.1313], ["C", 0.5, 0.8333, 0.1313], ["C", 0.5, 0.3333, 0.1313], ["C", 0.6667, 0.6667, 0.1313], ["C", 0.8333, 0.0, 0.1313], ["C", 0.6667, 0.1667, 0.1313], ["C", 0.8333, 0.5, 0.1313], ["C", 0.0, 0.8333, 0.1313], ["C", 0.0, 0.3333, 0.1313], ["Si", 0.1667, 0.6667, 0.1751], ["Si", 0.3333, 0.0, 0.1751], ["Si", 0.1667, 0.1667, 0.1751], ["Si", 0.3333, 0.5, 0.1751], ["Si", 0.5, 0.8333, 0.1751], ["Si", 0.5, 0.3333, 0.1751], ["Si", 0.6667, 0.6667, 0.1751], ["Si", 0.8333, 0.0, 0.1751], ["Si", 0.6667, 0.1667, 0.1751], ["Si", 0.8333, 0.5, 0.1751], ["Si", 0.0, 0.8333, 0.1751], ["Si", 0.0, 0.3333, 0.1751], ["C", 1.0, 0.5, 0.1896], ["C", 0.1667, 0.8333, 0.1896], ["C", 0.0, 0.0, 0.1896], ["C", 0.1667, 0.3333, 0.1896], ["C", 0.3333, 0.6667, 0.1896], ["C", 0.3333, 0.1667, 0.1896], ["C", 0.5, 0.5, 0.1896], ["C", 0.6667, 0.8333, 0.1896], ["C", 0.5, 1.0, 0.1896], ["C", 0.6667, 0.3333, 0.1896], ["C", 0.8333, 0.6667, 0.1896], ["C", 0.8333, 0.1667, 0.1896], ["Si", 1.0, 0.5, 0.2335], ["Si", 0.1667, 0.8333, 0.2335], ["Si", 0.0, 0.0, 0.2335], ["Si", 0.1667, 0.3333, 0.2335], ["Si", 0.3333, 0.6667, 0.2335], ["Si", 0.3333, 0.1667, 0.2335], ["Si", 0.5, 0.5, 0.2335], ["Si", 0.6667, 0.8333, 0.2335], ["Si", 0.5, 1.0, 0.2335], ["Si", 0.6667, 0.3333, 0.2335], ["Si", 0.8333, 0.6667, 0.2335], ["Si", 0.8333, 0.1667, 0.2335], ["C", 0.1667, 0.6667, 0.2481], ["C", 0.3333, 0.0, 0.2481], ["C", 0.1667, 0.1667, 0.2481], ["C", 0.3333, 0.5, 0.2481], ["C", 0.5, 0.8333, 0.2481], ["C", 0.5, 0.3333, 0.2481], ["C", 0.6667, 0.6667, 0.2481], ["C", 0.8333, 0.0, 0.2481], ["C", 0.6667, 0.1667, 0.2481], ["C", 0.8333, 0.5, 0.2481], ["C", 0.0, 0.8333, 0.2481], ["C", 0.0, 0.3333, 0.2481], ["H", 0.1667, 0.6667, 0.2729], ["H", 0.3333, 0.0, 0.2729], ["H", 0.1667, 0.1667, 0.2729], ["H", 0.3333, 0.5, 0.2729], ["H", 0.5, 0.8333, 0.2729], ["H", 0.5, 0.3333, 0.2729], ["H", 0.6667, 0.6667, 0.2729], ["H", 0.8333, 0.0, 0.2729], ["H", 0.6667, 0.1667, 0.2729], ["H", 0.8333, 0.5, 0.2729], ["H", 0.0, 0.8333, 0.2729], ["H", 0.0, 0.3333, 0.2729], ["Hf", 0.1438, 0.7183, 0.8041], ["O", 0.8382, 0.6905, 0.6721], ["O", 0.05, 0.1026, 0.8484], ["Ti", 0.6985, 0.1701, 0.8153], ["O", 0.3535, 0.4727, 0.8702], ["O", 0.404, 0.7426, 0.7315], ["Ti", 0.638, 0.6666, 0.9395], ["Hf", 0.1481, 0.9999, 0.7029], ["O", 0.156, 0.5388, 0.7878], ["Hf", 0.1992, 0.7029, 0.7056], ["O", 0.5212, 0.7062, 0.9122], ["O", 0.4744, 0.2985, 0.9024], ["O", 0.5138, 0.516, 0.9623], ["O", 0.338, 0.8636, 0.7861], ["O", 0.6536, 0.9882, 0.795], ["O", 0.5269, 0.0489, 0.8405], ["O", 0.3103, 0.128, 0.7775], ["O", 0.0624, 0.3832, 0.8448], ["O", 0.9373, 0.1711, 0.732], ["O", 0.6897, 0.4755, 0.7837], ["Hf", 0.9768, 0.1572, 0.9347], ["O", 0.6987, 0.8616, 0.7307], ["O", 0.6465, 0.3317, 0.6719], ["O", 0.325, 0.6507, 0.9637], ["O", 0.7955, 0.7458, 0.8484], ["Hf", 0.4788, 0.3382, 0.7946], ["Ti", 0.7985, 0.7751, 0.7049], ["Hf", 0.8291, 0.9621, 0.8594], ["O", 0.9963, 0.619, 0.8469], ["Hf", 0.3964, 0.783, 0.931], ["O", 0.2788, 0.9249, 0.7246], ["Ti", 0.0658, 0.3525, 0.8038], ["O", 0.6619, 0.3394, 0.9592], ["O", 0.9631, 0.8737, 0.7265], ["Hf", 0.4785, 0.8406, 0.8212], ["O", 0.9544, 1.0, 0.7885], ["Hf", 0.5627, 0.612, 0.8685], ["O", 0.1581, 0.1649, 0.9083], ["Hf", 0.1882, 0.0189, 0.9307], ["O", 0.5758, 0.4808, 0.8344], ["O", 0.9436, 0.6646, 0.7896], ["Hf", 0.8428, 0.5437, 0.7479], ["O", 0.3545, 0.708, 0.6738], ["Hf", 0.1503, 0.7985, 0.871], ["O", 0.537, 0.0067, 0.6748], ["Hf", 0.8785, 0.3493, 0.8726], ["Hf", 0.8199, 0.0293, 0.7624], ["O", 0.3108, 0.9978, 0.8921], ["O", 0.2022, 0.3025, 0.7997], ["O", 0.0131, 0.3053, 0.9002], ["O", 0.3314, 0.1621, 0.6734], ["Hf", 0.1474, 0.0743, 0.8091], ["Hf", 0.4634, 0.1633, 0.8684], ["O", 0.6683, 0.2422, 0.8913], ["Hf", 0.414, 0.3293, 0.7085], ["O", 0.1438, 0.897, 0.8283], ["O", 0.1549, 0.8338, 0.9615], ["Hf", 0.4243, 0.0402, 0.7574], ["Ti", 0.6537, 0.378, 0.918], ["O", 0.8291, 0.6643, 0.9603], ["O", 0.0377, 0.5186, 0.6752], ["O", 0.5167, 0.2326, 0.7277], ["O", 0.8501, 0.9883, 0.9025], ["O", 0.8013, 0.1392, 0.8512], ["O", 0.7678, 0.3633, 0.8344], ["O", 0.8336, 0.2027, 0.6739], ["O", 0.0152, 0.0055, 0.9603], ["O", 0.4524, 0.6715, 0.7968], ["O", 0.1821, 0.4979, 0.7266], ["O", 0.6673, 0.5723, 0.9047], ["O", 0.879, 0.2326, 0.7899], ["O", 0.3255, 0.1458, 0.962], ["O", 0.202, 0.7074, 0.909], ["O", 0.836, 0.3688, 0.726], ["O", 0.4801, 0.4798, 0.6747], ["O", 0.6712, 0.8239, 0.9632], ["O", 0.4268, 0.4348, 0.7543], ["Hf", 0.1668, 0.296, 0.8728], ["O", 0.0496, 0.6566, 0.7367], ["O", 0.5721, 0.2025, 0.7898], ["Hf", 0.3409, 0.5645, 0.7602], ["O", 0.2801, 0.7514, 0.8424], ["O", 0.6644, 0.8251, 0.6745], ["O", 0.1521, 0.3235, 0.6729], ["Hf", 0.7996, 0.5782, 0.8252], ["Hf", 0.9957, 0.652, 0.9347], ["O", 0.3578, 0.2104, 0.8355], ["O", 0.7224, 0.6043, 0.7259], ["O", 0.4738, 0.9545, 0.9593], ["Hf", 0.0209, 0.3372, 0.7033], ["O", 0.1375, 0.3066, 0.962], ["O", 0.0043, 0.5155, 0.9634], ["O", 0.1585, 0.8294, 0.6733], ["O", 0.8686, 0.4904, 0.9048], ["O", 0.2202, 0.1895, 0.7226], ["Hf", 0.6712, 0.2102, 0.7024], ["O", 0.0042, 0.9962, 0.6721], ["Ti", 0.5529, 0.8651, 0.7054], ["O", 0.5977, 0.8147, 0.8544], ["O", 0.5979, 0.0329, 0.7327], ["O", 0.83, 0.1567, 0.9619], ["O", 0.0355, 0.8263, 0.9056]]}, "definitions": "The barrier for holes is the channel's valence edge less the insulator's, and that for electrons is the insulator's conduction edge less the channel's. By our own rule, the glass's valence edge passes over one filled level for every 20 anions, which in oxides usually puts it 0.2 to 0.7 eV under the highest, and with nitrogen can put it further. Its conduction edge passes over up to as many empty levels that are spread over fewer than ten atoms.", "run_times": ["r²SCAN and HSE06 on the channel's crystal (8 atoms): 8 s on 16 vCPUs (Intel Xeon).", "melt, quench and vibrations of the glass with PET-MAD, 6 runs (105 atoms): 1,038 to 2,885 s each on 4 vCPUs (AMD EPYC, Intel Xeon).", "r²SCAN relaxation of the glass in the DFT code, 6 runs (105 atoms): 262 to 854 s each on 16 vCPUs (AMD EPYC, Intel Xeon).", "levels of the glass in the DFT code, once with HSE06 and twice with dielectric-dependent PBE0, 6 runs (105 atoms): 416 to 771 s each on 16 vCPUs (AMD EPYC, Intel Xeon).", "melt and quench of the insulator on the channel with PET-MAD, 10 runs (270 atoms): 1,219 to 1,654 s each on 16 vCPUs (AMD EPYC).", "r²SCAN relaxation of the stack in the DFT code, 10 runs (366 atoms): 202 to 742 s each on 16 vCPUs (AMD EPYC, Intel Xeon)."]}